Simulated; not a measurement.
{"formula": "Ti3TeI4Br3", "space_group": "P3m1", "property": "Bader charges", "method": {"name": "r²SCAN+U+rVV10 (U = 1.4 eV on Ti), with Bader's analysis of the density", "program": "our DFT code", "known_error": "In our tests on over 100 crystals, our DFT code's and VASP's mean charges of an element differed by 0.01 e in the median, and by about 0.3 e at most, in perchlorates, where our DFT code's match a calculation with all the electrons."}, "notes": ["A Bader charge is not an oxidation state: in a salt it's usually smaller, and in an alloy it also counts how the atoms share the space.", "Our own script averages the atoms' charges, and gives any maximum of the density on a bond between two like atoms of a non-metal or metalloid to those atoms.", "The values leave out spin–orbit coupling.", "The remaining notes are on the crystal's structure and ground state.", "In our tests on five chlorides and bromides, the gap in r²SCAN with a U was up to 1.5 eV too narrow.", "r²SCAN+U+rVV10 can choose the wrong magnetic order, or give one to a crystal that really has none.", "A U can give moments to a compound with one d electron that really has none, as it does the metal SrVO₃, and VO₂, whose ions really pair."], "structure": {"cell": {"a": 7.917, "c": 6.543}, "sites": [["Ti", "3d", 0.1662, 0.8338, 0], ["Te", "1a", 0, 0, 0.2413], ["I", "1b", "1/3", "2/3", 0.7234], ["I", "3d", 0.8337, 0.1663, 0.7466], ["Br", "3d", 0.4887, 0.5113, 0.2126]], "relaxed_in": "r²SCAN+U+rVV10 (U = 1.4 eV on Ti)", "starting_structure": "a calculated one, made by putting other elements into a structure from the Materials Project or the Crystallography Open Database and relaxing it with the learned potential PET-OMat"}, "values": {"mean_charges_e": {"Ti": 1.65, "Te": -0.82, "I": -0.55, "Br": -0.64}, "mean_basin_volumes_Å3": {"Ti": 11.3, "Te": 41.9, "I": 42.3, "Br": 36.3}}, "ground_state": {"method": "r²SCAN+U+rVV10", "program": "our DFT code", "energy_above_hull_meV_per_atom": 26, "magnetic_order": "antiferromagnetic"}, "run_times": {"this_property": ["Our DFT code, r²SCAN+U+rVV10 single point with Bader charges (22 atoms, 72 k-points, spin-polarised): 6.5 min on 16 vCPUs (Intel Xeon)."]}}